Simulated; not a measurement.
{"formula": "YCu8Ga4", "space_group": "I4/mmm", "property": "Bader charges", "method": {"name": "r²SCAN, with Bader's analysis of the density", "program": "our DFT code", "known_error": "In our tests on over 100 crystals, our DFT code's and VASP's mean charges of an element differed by 0.01 e in the median, and by about 0.3 e at most, in perchlorates, where our DFT code's match a calculation with all the electrons."}, "notes": ["Sites are numbered by element in the order of the structure's list, and are given only where an element's atoms differ by 0.05 e or more.", "A Bader charge is not an oxidation state: in a salt it's usually smaller, and in an alloy it also counts how the atoms share the space.", "Our own script averages the atoms' charges, and gives any maximum of the density on a bond between two like atoms of a non-metal or metalloid to those atoms.", "Electrons between the atoms, as in an electride, count as an atom's unless the density has a maximum there."], "values": {"mean_charges_e": {"Y": 1.72, "Cu": -0.19, "Ga": -0.04}, "charges_of_unlike_sites_e": {"Cu1": -0.11, "Cu2": -0.28}, "mean_basin_volumes_Å3": {"Y": 14.9, "Cu": 13.6, "Ga": 13.9}}, "structure": {"cell": {"a": 8.488, "c": 4.986}, "sites": [["Y", "2a", 0, 0, 0], ["Cu", "8i", 0.3551, 0, 0], ["Cu", "8j", 0.2808, 0.5, 0], ["Ga", "8f", 0.25, 0.25, 0.25]], "relaxed_in": "r²SCAN", "starting_structure": "a calculated one from the Alexandria database"}, "ground_state": {"method": "r²SCAN", "program": "our DFT code", "energy_above_hull_meV_per_atom": 61, "magnetic_order": "none"}, "run_times": {"this_property": ["Our DFT code, r²SCAN single point with Bader charges (13 atoms, 500 k-points): 72 s on 4 vCPUs (Intel Xeon)."]}}